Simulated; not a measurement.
{"formula": "ScRuIrIn", "space_group": "Pmmm", "property": "Mössbauer parameters", "of": {"nucleus": "99Ru"}, "method": {"name": "r²SCAN", "program": "dft", "known_error": "In our tests its isomer shifts missed 11 measured ones by 0.06 mm/s on average, of a range of 1.9."}, "notes": ["The parameters are for atoms at rest. Velocities are for the γ ray of 89.4 keV. The coupling is eQVzz, for the excited level's tabulated quadrupole moment Q of +231 mb (Stone, IAEA, INDC(NDS)-0833, 2021).", "The isomer shift is against Ru metal, from the density at the nucleus by a straight line that is fitted to the measured shifts of 11 sites. Four of those are complex ions, which we calculated in salts of our own choice. We haven't compared this nucleus's calculated couplings with measured ones.", "Spin–orbit coupling is left out, which can move the gradients at and beside Ir and In. In our tests it moved some heavy elements' by next to nothing, and Bi's in Bi₂Se₃ by over half."], "values": {"sites": {"Ru": {"isomer_shift_mm_per_s": -0.54, "quadrupole_coupling_mm_per_s": 0.25, "Vzz_1e21_V_per_m2": 3.21, "asymmetry": 0.46, "Vzz_axis": "along c"}}}, "structure": {"cell": {"a": 3.281, "b": 4.475, "c": 4.469}, "sites": [["Sc", "1a", 0, 0, 0], ["Ru", "1d", 0.5, 0, 0.5], ["Ir", "1f", 0.5, 0.5, 0], ["In", "1g", 0, 0.5, 0.5]], "relaxed_in": "r²SCAN", "starting_structure": "a calculated one from the Alexandria database"}, "ground_state": {"method": "r²SCAN", "program": "dft", "energy_above_hull_meV_per_atom": 77, "magnetic_order": "none"}, "notes_on_the_results": {"notes": ["By Löwdin's projections, Ru's d orbitals hold 7.61 electrons, and dxy + dx²−y² − (dxz + dyz)/2 − dz² is −0.07, with z along the axis of Vzz. These counts move charge from anions to cations, so they compare only between sites with like neighbours, and to about 0.03 electron. A positive imbalance makes Vzz more positive, but uneven p orbitals, which aren't counted, often outweigh it."]}, "run_times": {"this_property": ["r²SCAN single point with electric field gradients, 2 runs (4 atoms): 16 s (5,746 k-points) and 54 s (14,904 k-points) on 16 vCPUs (Intel Xeon).", "r²SCAN single point (4 atoms, 3,146 k-points): 57 s on 4 vCPUs (Intel Xeon).", "Together these used 22 vCPU-minutes."]}}